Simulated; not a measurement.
{"material": "amorphous SiO₂/largely crystalline HfO₂ with an oxide layer of Mg, at 10.9×10¹⁴ cations/cm²", "family": "thinner and thicker dipole layers between amorphous silica and largely crystalline hafnia", "design": {"dopant": "Mg", "codopant": null, "share": 50, "cations": 12}, "added_cations_1e14_per_cm2": {"Mg": 10.88}, "method": "Learned potentials made this structure. NEP89 quenched the two films, and PET-MAD relaxed them, and then, with every mass set to 25 u, melted the middle of the stack at 5000 K, held it at 3200 K for 4.5 ps, cooled it to 1400 K in 9 ps and then to 100 K, and relaxed it. r²SCAN at 500 eV (PAW, Γ point, dipole correction) then relaxed it for up to 12 steps, towards 0.12 eV/Å. Atoms tagged 0 stayed where the potentials put them, and those tagged 2 moved as one body. The undoped stacks' and crystalline oxides' values were calculated beforehand in the DFT code, with the same PAW files. A threshold shift is the vacuum step of a blank, which is the same stack with a layer of HfO₂, less this stack's. The blank's layer has as many cations as this one. What HSE06 adds to the blank is taken from a blank with eight. No cell was tested for whether bonds still join the silica to the hafnia.", "check_against_measurements": "At this dose the method failed its check. With La, Al and Y, mean shifts from the blank were 0.37 V off, where predicting no shift gives 0.29, though the three came out in the measured order. From the stack with no layer, which wasn't the check's zero, they were 0.20 V off. The measured values were interpolated or scaled from other doses, and the other elements and quantities are unchecked at this one. Measured with Mg alone, in other stacks: −0.2 V (Ritzenthaler et al., ICICDT 2015) and −0.5 V (Sato et al., VLSI Symposium 2008), both at unknown doses.", "limits": "There is no silicon channel, gate metal or fixed charge, and the layer was put at the interface by hand. The potentials have no explicit long-range electrostatics. PET-MAD's energies favour large dipoles more than r²SCAN's do, so it probably exaggerates differences between layers. The slab's free faces can set its gap. The melt's height is fixed by an assumed volume for each oxide, which the added thickness mostly repeats.", "note": "This is one small glass. Its step scatters from glass to glass by 0.6 to 1.2 V, depending on the layer, so only the mean of many is a prediction. A state's shares are as the DFT code divides it among the atoms, and another division would give other shares.", "zero_of_the_shifts": "The blank only adds HfO₂ to HfO₂, which should shift nothing, yet its vacuum step lies 0.41 ± 0.05 V from that of the stack with no layer, for an unknown cause. So the zero of these shifts is unsure by about that much, and those from the blank were mostly more negative than the measured ones.", "threshold_shift_of_all_cells_V": {"mean": -0.498, "standard_error": 0.091, "cells": 128, "mean_from_the_stack_with_no_layer": -0.088}, "r2SCAN": {"vacuum_step_hafnia_less_silica_eV": -1.747, "slab_gap_eV": 3.779, "highest_filled_state_shares": {"O": 0.94, "Si": 0.05, "Hf": 0.0, "Mg": 0.02}, "lowest_empty_state_shares": {"O": 0.39, "Si": 0.0, "Hf": 0.6, "Mg": 0.01}, "threshold_shift_V": -0.176, "largest_force_left_eV_per_angstrom": 0.078, "dopants": {"Mg": {"effective_coordination_number": 4.21, "oxygen_bond_angstrom": 2.028, "share_of_its_oxygens_on_Si": 0.44, "share_of_its_oxygens_on_Hf": 0.67}}, "Si_O_Si_bridges": 40, "oxygens_on_one_Si": 16, "O_O_bonds": 0}, "structure_from_the_learned_potentials": {"cell_angstrom": [10.5, 10.5, 29.0], "elements": "O O O O O O Si O Si Si Si O O O O O Si Si Si O O O O O O Si Si Si O O O Si O O O O Si O O O O Si O O O O Si Si O O Si Si O O Si O O O O O Si Si Si Si O O O Si O O O Si O O Hf O O Hf Hf Hf O O O Hf O O O O Hf O O O Hf O O Hf O O O O Hf O Hf O O Hf O O O O O O Hf Hf Hf O Hf Hf O O O Hf Hf O Hf O O O Hf O Hf O O O O O O O O Hf Hf O O Hf O Mg O O O Mg O Mg Mg O O O O Mg O Mg Mg Mg Mg Mg O Mg O Mg", "tags": "010001100100101110101101100111011110100001101111011100001100000110101010222211121121122122122121222111221222211122111111122211121211212121222211111111111111111111111111", "positions_angstrom": [[2.609, 7.785, 8.403], [4.52, 4.141, 12.1], [5.663, 5.964, 8.62], [4.306, 8.141, 6.455], [8.296, 1.01, 6.291], [7.245, 7.59, 12.357], [9.218, 2.179, 11.16], [8.242, 5.737, 7.615], [5.286, 4.387, 8.554], [1.898, 5.124, 14.821], [10.488, 8.053, 6.569], [6.395, 3.799, 7.544], [2.186, 5.774, 13.401], [2.153, 3.563, 5.835], [5.64, 3.402, 9.783], [1.291, 9.73, 9.581], [3.928, 9.573, 12.806], [8.825, 5.439, 6.128], [1.27, 8.148, 9.235], [3.838, 4.085, 7.892], [5.248, 1.059, 10.471], [9.454, 6.207, 11.844], [0.274, 1.742, 6.124], [9.973, 3.295, 10.273], [0.924, 0.997, 14.685], [6.728, 1.001, 6.622], [0.624, 3.317, 6.369], [2.046, 2.156, 14.428], [7.738, 6.777, 9.908], [10.162, 0.788, 10.996], [6.477, 1.127, 8.249], [5.277, 9.922, 10.125], [0.672, 5.842, 15.628], [6.792, 9.514, 10.618], [2.655, 2.428, 12.972], [6.797, 8.0, 7.639], [0.933, 3.385, 9.491], [1.538, 8.068, 6.051], [9.853, 0.628, 8.319], [2.889, 5.972, 6.379], [6.051, 10.086, 6.198], [10.34, 7.579, 11.717], [1.472, 1.818, 9.416], [4.785, 4.361, 5.475], [8.795, 0.877, 15.538], [4.228, 8.158, 13.536], [5.958, 4.39, 12.737], [0.447, 0.586, 9.539], [9.567, 6.902, 5.831], [1.918, 4.312, 10.277], [7.85, 9.084, 11.804], [7.884, 6.333, 11.452], [9.976, 4.324, 5.799], [4.895, 9.647, 8.519], [7.15, 6.618, 8.432], [6.222, 2.207, 5.638], [3.284, 4.89, 15.696], [1.042, 7.367, 10.629], [7.487, 4.775, 5.366], [0.604, 3.731, 7.923], [3.409, 4.463, 6.358], [5.507, 8.925, 7.201], [6.265, 3.812, 5.924], [6.377, 1.954, 9.657], [9.271, 8.672, 11.085], [0.049, 7.833, 8.22], [7.768, 1.938, 10.444], [2.859, 7.511, 6.819], [7.085, 4.98, 11.712], [9.984, 9.557, 6.22], [4.207, 9.36, 11.177], [9.77, 0.587, 6.712], [8.754, 3.668, 21.62], [1.761, 8.919, 21.627], [7.004, 10.332, 22.106], [3.504, 1.273, 23.634], [10.447, 5.483, 20.078], [5.142, 0.673, 19.233], [2.885, 3.219, 17.278], [5.256, 2.42, 23.208], [4.71, 7.769, 18.494], [2.433, 7.592, 16.035], [3.509, 8.964, 23.586], [8.724, 9.518, 19.254], [4.752, 0.348, 13.427], [1.757, 6.197, 21.818], [7.007, 6.523, 23.63], [5.317, 6.773, 16.255], [7.006, 5.082, 22.104], [1.756, 3.669, 21.623], [9.116, 1.023, 18.318], [5.259, 3.666, 21.622], [3.505, 10.332, 22.109], [3.254, 1.991, 15.598], [8.756, 8.917, 21.624], [10.19, 4.293, 16.785], [0.007, 6.523, 23.632], [5.254, 0.945, 21.82], [7.006, 1.274, 23.63], [8.862, 3.768, 15.467], [0.039, 0.631, 16.656], [0.355, 8.176, 13.105], [8.755, 2.42, 23.205], [3.507, 3.715, 23.58], [5.417, 10.43, 17.397], [1.758, 7.668, 23.21], [1.756, 0.947, 21.819], [0.005, 1.275, 23.632], [3.508, 6.521, 23.63], [3.701, 5.139, 20.01], [6.509, 2.283, 19.186], [3.457, 10.207, 19.93], [0.006, 10.334, 22.108], [3.506, 5.082, 22.104], [8.816, 6.042, 19.131], [6.676, 8.726, 15.295], [7.984, 2.385, 14.417], [0.501, 7.665, 16.893], [9.469, 6.224, 17.241], [0.9, 2.443, 17.188], [9.0, 4.057, 18.404], [5.257, 7.669, 23.206], [1.756, 2.42, 23.208], [0.005, 8.965, 23.583], [3.55, 6.539, 17.328], [4.722, 4.499, 17.597], [7.398, 7.674, 19.055], [8.756, 0.944, 21.818], [1.687, 9.214, 19.446], [5.254, 8.917, 21.621], [6.26, 8.43, 17.227], [1.863, 4.83, 17.848], [5.257, 6.194, 21.815], [3.902, 2.323, 18.793], [7.004, 8.966, 23.58], [0.046, 10.221, 20.067], [7.006, 3.716, 23.582], [6.866, 10.253, 19.973], [0.003, 3.716, 23.579], [0.006, 5.084, 22.105], [8.757, 7.669, 23.209], [8.757, 6.196, 21.818], [6.882, 5.182, 19.925], [5.294, 3.95, 19.44], [2.355, 9.757, 13.04], [0.484, 10.228, 13.049], [6.43, 2.072, 15.76], [9.116, 2.417, 12.729], [1.322, 9.899, 17.628], [7.455, 1.012, 17.12], [8.215, 10.004, 13.06], [4.965, 0.861, 15.356], [5.832, 7.347, 14.212], [10.195, 9.087, 15.806], [1.281, 3.589, 14.841], [10.075, 8.036, 18.828], [2.04, 7.363, 18.65], [1.8, 5.611, 19.667], [6.371, 2.862, 13.162], [5.353, 4.821, 15.749], [2.238, 7.82, 13.863], [5.691, 7.425, 20.12], [2.62, 4.372, 12.019], [8.411, 9.482, 14.977], [7.968, 9.521, 17.386], [8.546, 2.562, 19.598], [6.001, 5.357, 14.034], [4.581, 2.054, 12.357]]}, "structure_after_r2SCAN": {"cell_angstrom": [10.5, 10.5, 29.0], "elements": "O O O O O O Si O Si Si Si O O O O O Si Si Si O O O O O O Si Si Si O O O Si O O O O Si O O O O Si O O O O Si Si O O Si Si O O Si O O O O O Si Si Si Si O O O Si O O O Si O O Hf O O Hf Hf Hf O O O Hf O O O O Hf O O O Hf O O Hf O O O O Hf O Hf O O Hf O O O O O O Hf Hf Hf O Hf Hf O O O Hf Hf O Hf O O O Hf O Hf O O O O O O O O Hf Hf O O Hf O Mg O O O Mg O Mg Mg O O O O Mg O Mg Mg Mg Mg Mg O Mg O Mg", "tags": "010001100100101110101101100111011110100001101111011100001100000110101010222211121121122122122121222111221222211122111111122211121211212121222211111111111111111111111111", "positions_angstrom": [[2.609, 7.785, 8.403], [4.3, 4.189, 11.888], [5.663, 5.964, 8.62], [4.306, 8.141, 6.455], [8.296, 1.01, 6.291], [7.163, 7.572, 12.317], [9.151, 2.155, 11.124], [8.242, 5.737, 7.615], [5.286, 4.387, 8.554], [1.512, 5.17, 14.59], [10.488, 8.053, 6.569], [6.395, 3.799, 7.544], [1.878, 5.837, 13.201], [2.153, 3.563, 5.835], [5.632, 3.396, 9.776], [1.286, 9.737, 9.566], [3.637, 9.62, 12.662], [8.825, 5.439, 6.128], [1.265, 8.152, 9.234], [3.838, 4.085, 7.892], [5.168, 1.064, 10.426], [9.365, 6.151, 11.798], [0.274, 1.742, 6.124], [9.915, 3.271, 10.251], [0.579, 1.04, 14.479], [6.728, 1.001, 6.622], [0.624, 3.317, 6.369], [1.687, 2.207, 14.204], [7.719, 6.792, 9.897], [10.104, 0.77, 10.985], [6.477, 1.127, 8.249], [5.185, 9.929, 10.107], [0.276, 5.894, 15.368], [6.677, 9.494, 10.609], [2.374, 2.496, 12.789], [6.797, 8.0, 7.639], [0.875, 3.39, 9.479], [1.538, 8.068, 6.051], [9.853, 0.628, 8.319], [2.889, 5.972, 6.379], [6.051, 10.086, 6.198], [10.235, 7.534, 11.659], [1.448, 1.832, 9.465], [4.785, 4.361, 5.475], [8.393, 0.96, 15.362], [3.936, 8.199, 13.382], [5.733, 4.393, 12.538], [0.433, 0.586, 9.546], [9.567, 6.902, 5.831], [1.81, 4.425, 10.168], [7.772, 9.05, 11.734], [7.798, 6.309, 11.426], [9.976, 4.324, 5.799], [4.895, 9.647, 8.519], [7.15, 6.618, 8.432], [6.222, 2.207, 5.638], [2.892, 4.916, 15.463], [0.993, 7.376, 10.628], [7.487, 4.775, 5.366], [0.604, 3.731, 7.923], [3.409, 4.463, 6.358], [5.507, 8.925, 7.201], [6.265, 3.812, 5.924], [6.335, 1.939, 9.645], [9.184, 8.638, 11.003], [0.049, 7.833, 8.22], [7.723, 1.881, 10.416], [2.859, 7.511, 6.819], [6.941, 4.984, 11.619], [9.984, 9.557, 6.22], [4.033, 9.389, 11.068], [9.77, 0.587, 6.712], [8.289, 3.711, 21.316], [1.296, 8.962, 21.323], [6.54, 10.376, 21.802], [3.04, 1.316, 23.33], [9.993, 5.516, 19.776], [4.686, 0.709, 18.945], [2.453, 3.28, 17.038], [4.791, 2.463, 22.904], [4.269, 7.872, 18.215], [2.067, 7.623, 15.787], [3.045, 9.007, 23.281], [8.294, 9.581, 18.966], [4.434, 0.408, 13.288], [1.293, 6.24, 21.514], [6.542, 6.567, 23.326], [4.953, 6.77, 16.031], [6.541, 5.126, 21.8], [1.292, 3.712, 21.319], [8.702, 1.079, 18.085], [4.794, 3.709, 21.317], [3.041, 10.375, 21.805], [2.857, 2.048, 15.408], [8.291, 8.96, 21.32], [9.799, 4.366, 16.535], [-0.457, 6.566, 23.328], [4.79, 0.989, 21.516], [6.542, 1.317, 23.326], [8.485, 3.886, 15.201], [-0.335, 0.706, 16.421], [0.133, 8.146, 13.072], [8.29, 2.464, 22.901], [3.043, 3.758, 23.275], [4.983, 10.516, 17.102], [1.294, 7.711, 22.906], [1.292, 0.99, 21.515], [-0.459, 1.318, 23.328], [3.043, 6.565, 23.326], [3.244, 5.194, 19.711], [6.085, 2.321, 18.887], [3.011, 10.254, 19.65], [-0.458, 10.377, 21.804], [3.042, 5.126, 21.8], [8.362, 6.08, 18.835], [6.299, 8.751, 15.043], [7.662, 2.451, 14.22], [0.115, 7.697, 16.632], [9.061, 6.29, 16.97], [0.47, 2.527, 16.95], [8.518, 4.122, 18.103], [4.792, 7.712, 22.902], [1.292, 2.463, 22.904], [-0.459, 9.008, 23.279], [3.164, 6.57, 17.08], [4.291, 4.544, 17.357], [6.967, 7.717, 18.752], [8.291, 0.987, 21.513], [1.238, 9.263, 19.159], [4.79, 8.96, 21.317], [5.834, 8.494, 16.951], [1.42, 4.893, 17.57], [4.792, 6.238, 21.511], [3.467, 2.37, 18.552], [6.539, 9.009, 23.276], [-0.393, 10.279, 19.781], [6.542, 3.76, 23.278], [6.407, 10.289, 19.672], [-0.461, 3.759, 23.275], [-0.459, 5.127, 21.801], [8.292, 7.712, 22.905], [8.292, 6.239, 21.514], [6.42, 5.238, 19.636], [4.854, 3.97, 19.17], [2.057, 9.808, 12.827], [0.123, 10.203, 12.91], [6.031, 2.233, 15.552], [8.97, 2.417, 12.679], [0.977, 10.004, 17.37], [7.029, 1.137, 16.915], [8.173, 10.009, 12.948], [4.576, 0.965, 15.192], [5.522, 7.319, 14.014], [9.814, 9.167, 15.629], [0.901, 3.635, 14.596], [9.665, 8.118, 18.544], [1.607, 7.41, 18.366], [1.343, 5.676, 19.372], [6.119, 2.844, 12.9], [5.001, 4.779, 15.534], [1.995, 7.856, 13.706], [5.253, 7.472, 19.817], [2.428, 4.46, 11.907], [8.034, 9.534, 14.867], [7.522, 9.611, 17.112], [8.113, 2.625, 19.31], [5.714, 5.333, 13.854], [4.302, 2.082, 12.154]]}, "run_times": ["melt and quench of 2 cells with the learned potential PET-MAD, 64 runs (168 atoms): 2,048 to 5,435 s each on 4 vCPUs (AMD EPYC, Intel Xeon).", "r²SCAN relaxation, 128 runs (168 atoms): 111 to 1,016 s each on 16 vCPUs (AMD EPYC, Intel Xeon).", "HSE06 single point, 4 runs (168 atoms): 385 to 671 s each on 16 vCPUs (AMD EPYC, Intel Xeon)."]}